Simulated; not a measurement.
{"formula": "CsCoO2", "space_group": "Cmce", "property": "band gap", "method": {"name": "HSE06, without phonons or spin–orbit coupling", "program": "dft", "known_error": "In our tests on 44 magnetic insulators of 3d metals, HSE06 missed the measured gap, mostly an edge of absorption, by 0.7 eV on average, and was usually too wide."}, "notes": ["Excitations within a partly filled d shell can absorb light far below this gap.", "Coordinates of k are in the reciprocal axes of the conventional cell.", "The remaining notes are on the crystal's structure and ground state.", "r²SCAN+U can choose the wrong magnetic order, or give one to a crystal that really has none."], "structure": {"cell": {"a": 6.128, "b": 12.189, "c": 8.286}, "sites": [["Cs", "8f", 0, 0.1635, 0.073], ["Co", "8f", 0, 0.0485, 0.6481], ["O", "8e", 0.25, 0.4156, 0.25], ["O", "8f", 0, 0.099, 0.4306]], "relaxed_in": "r²SCAN+U (U = 2.3 eV on Co)", "starting_structure": "a calculated one from the Materials Project"}, "values": {"band_gap_eV": 3.0, "gap_type": "indirect", "valence_top_at": "zone-boundary point k = (0.5, 0.5, 0.5)", "conduction_bottom_at": "zone-boundary point k = (0, 1, 0)", "least_direct_gap_eV": 3.05, "least_direct_gap_at": "zone-boundary point k = (0.5, 0.5, 0.5)", "sizes_of_the_largest_moments_within_atomic_spheres_μB": {"Co": 2.79, "O": 0.37}}, "measured": ["Measured: ordered moment 2.628 μB (for Co, 300 K, neutron powder diffraction)."], "ground_state": {"method": "r²SCAN+U", "program": "dft", "energy_above_hull_meV_per_atom": 0, "band_gap_eV": 1.77, "magnetic_order": "antiferromagnetic"}, "run_times": {"this_property": ["HSE06 single point with band energies (16 atoms, 24 k-points, bands at 7 k-points, spin-polarised): 56 s on 16 vCPUs (AMD EPYC)."]}}